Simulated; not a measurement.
{"material": "amorphous Ta₆₂Cu₃₈", "nominal_atomic_percent": {"Cu": 38.0, "Ta": 62.0}, "how_its_cells_were_made": "The learned potential PET-MAD-S 1.6 cooled 6 melts of about 100 atoms (starting temperature 2400 to 2600 K) at 19 to 21 K/ps, with its pressure corrected to DFT's, to 45% of their starting temperature, and then to 300 K in a few ps. VASP, in r²SCAN at one k-point, without spin, then relaxed each glass's atoms and volume at 0 K. So fast a quench leaves more disorder than a real glass has, and the composition may really crystallise or unmix.", "cell": "Number 5 of 6. One cell's values scatter about the glass's.", "atoms_in_the_cell": {"Cu": 38, "Ta": 62}, "structure": {"method": "A learned potential's quench, relaxed in r²SCAN by VASP.", "cubic_cell_side_angstrom": 11.672, "positions_angstrom": {"Cu": [[8.62, 8.74, 9.96], [8.39, 4.15, 0.27], [10.87, 4.95, 11.13], [10.76, 0.4, 6.94], [4.99, 7.69, 6.04], [10.97, 11.01, 4.71], [9.66, 8.9, 3.85], [1.6, 10.38, 5.58], [10.75, 7.39, 10.84], [11.48, 8.47, 5.68], [1.14, 7.48, 7.64], [9.61, 5.95, 1.13], [9.84, 3.58, 9.61], [10.17, 2.46, 0.28], [0.55, 8.64, 3.2], [10.3, 8.12, 1.54], [11.43, 5.57, 8.85], [2.75, 7.48, 2.48], [0.58, 1.41, 5.11], [8.16, 7.85, 0.42], [4.01, 0.46, 8.97], [3.31, 5.97, 5.93], [9.66, 1.66, 5.23], [6.55, 1.03, 8.58], [7.0, 10.03, 11.24], [8.08, 9.5, 2.08], [1.82, 7.51, 4.77], [8.77, 6.25, 10.26], [3.0, 9.96, 8.41], [0.53, 2.91, 10.59], [11.57, 3.63, 4.26], [5.02, 2.64, 9.31], [2.8, 8.58, 6.5], [6.55, 11.31, 1.55], [9.51, 3.97, 2.51], [2.11, 5.34, 8.02], [5.93, 6.06, 7.92], [4.27, 4.29, 7.43]], "Ta": [[9.13, 7.13, 5.64], [6.61, 4.33, 2.77], [6.64, 3.46, 7.06], [11.01, 0.97, 9.48], [0.82, 6.73, 1.03], [1.78, 9.55, 0.91], [2.11, 2.46, 2.88], [7.18, 11.57, 6.36], [11.59, 5.67, 6.16], [4.09, 9.74, 10.83], [5.48, 0.59, 11.16], [7.83, 1.91, 1.77], [1.84, 11.43, 10.24], [5.89, 3.27, 0.09], [1.47, 8.33, 10.04], [3.87, 7.46, 8.71], [9.14, 4.31, 5.06], [10.24, 7.94, 8.19], [0.55, 0.75, 0.71], [10.91, 6.23, 3.5], [3.3, 0.79, 4.62], [2.15, 3.34, 6.0], [4.96, 6.66, 3.34], [4.66, 1.58, 6.68], [2.45, 2.84, 8.83], [8.9, 5.27, 7.68], [3.55, 11.51, 1.54], [0.48, 3.95, 1.45], [4.41, 3.88, 4.52], [0.27, 10.1, 8.07], [9.1, 11.6, 0.32], [3.69, 9.45, 3.84], [1.34, 11.34, 3.17], [8.0, 6.81, 3.03], [6.83, 8.94, 4.6], [5.89, 10.21, 8.85], [7.11, 4.44, 9.65], [11.46, 3.1, 7.39], [1.92, 5.24, 3.73], [8.81, 11.0, 8.88], [8.87, 2.14, 7.66], [1.81, 5.18, 10.67], [10.75, 10.47, 2.05], [5.55, 8.81, 1.61], [3.0, 2.38, 11.61], [3.66, 4.66, 1.53], [4.91, 2.08, 2.29], [4.43, 5.02, 10.14], [8.51, 11.49, 3.66], [10.63, 1.55, 2.8], [6.68, 5.78, 5.41], [3.64, 7.22, 0.06], [11.01, 9.98, 10.78], [6.29, 6.04, 0.69], [6.23, 7.59, 10.16], [5.73, 11.49, 3.92], [9.3, 9.93, 6.3], [1.85, 0.67, 7.32], [7.29, 8.31, 7.43], [8.07, 1.82, 10.43], [7.05, 2.3, 4.59], [4.68, 10.29, 6.36]]}}, "density": {"method": "The volume that VASP's r²SCAN gave after the learned potential's quench.", "known_error": "Against 31 measured amorphous metals it was 3% high on average, and its root-mean-square error in a change was 9%.", "g_per_cm3": 14.2}, "resistivity": {"method": "Calculated by the Kubo–Greenwood formula, in r²SCAN without spin, by our plane-wave PAW DFT code, at 500 eV on a shifted 3×3×3 mesh. The formula's delta function is broadened to a half-width of 0.1 eV at 1/e of its height. The conductivity is averaged over the axes. The structure is VASP's relaxed one, with no thermal motion, so the temperature enters only by the Fermi function. Spin–orbit coupling, localisation beyond the cell, and a real sample's impurities, voids and surfaces are left out.", "known_error": "It narrowly missed our bar on 93 measured amorphous metals with under 40% of Mn, Fe and Co. It was about 10% low on average, and the root-mean-square error of the logarithm was 26% (32% among films), against 53% for one constant. By a split made afterwards, the 71 that are based on transition metals give 21% against 28%, with 83% of clearly different pairs in the right order, where our bar is 85%. All ten that measure over 300 µΩ cm came out at 0.4 to 0.7 of that. Only one of the 93 held nitrogen, and none was a boride or phosphide of an early transition metal.", "at_300_k_microohm_cm": 143.0, "at_other_broadenings_microohm_cm": {"0.05 eV": 143.0, "0.2 eV": 146.0, "0.4 eV": 144.0}, "notes_on_the_results": {"cautions": ["Among the checked alloys that were calculated at 100 to 200 µΩ cm, one constant did as well as this method (22%), so a small difference from another such alloy may not be real."]}}, "density_of_states": {"method": "Our sums over the same levels, in r²SCAN without spin, by our plane-wave PAW DFT code, each broadened by exp(−x²/s²) with s = 0.15 eV, and counting both spins.", "known_error": "It wasn't checked against measurements. A measured Sommerfeld coefficient is larger than the bare one, by the electrons' coupling to vibrations and spins.", "at_the_fermi_level_per_ev_and_atom": 0.72}, "run_times": ["r²SCAN ground state and Kubo–Greenwood sums in our DFT code (100 atoms): 410 s on 16 vCPUs (AMD EPYC)."]}